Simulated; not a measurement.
{"formula": "Hg2P2O7·2H2O", "space_group": "P-1", "property": "Seebeck coefficient against doping and temperature", "of": {"carriers": "electrons"}, "method": {"name": "Boltzmann equation at a constant relaxation time, on HSE06's bands with spin–orbit coupling, as our own script fitted them to its levels and r²SCAN's", "program": "The DFT code and BoltzTraP2 26.3.1", "known_error": "In our only tests with gaps over 1 eV in r²SCAN, on three oxides and TiCoSb, whose gaps reach 2.2 eV, it fell short of all 14 measured coefficients, typically by a third."}, "notes": ["BoltzTraP2 interpolated the bands from 121 k-points that symmetry leaves distinct, and misses further points near the edges by about 1 meV.", "Each mass is that of one parabolic band with as many electrons and the same conductivity or Seebeck coefficient.", "The values without an axis are for grains of all orientations side by side. In so low a symmetry the axes are the conductivity's principal ones, which are found anew at each doping and temperature.", "While one sign of carrier conducts, the coefficient depends on how the relaxation time changes with energy, and not on its length. The second set of values has scattering in proportion to the density of states, which in doped crystals missed measurements by more, nearly always falling short, and sometimes had the wrong sign.", "The highest power factor is sought among the dopings of 10¹⁷ to 10²¹ per cm³ that give the coefficient the carriers' own sign, and leave the Fermi level within 0.5 eV of the gap.", "Doping only moves the Fermi level in the static crystal's bands, which is crude at 10²¹ per cm³. Phonon drag and polarons are left out, and whether the crystal can be so doped or so heated isn't calculated.", "The remaining notes are on the crystal's structure and ground state.", "The gap in r²SCAN is typically 20 to 30% too narrow, by our tests."], "caution": "Some of these results are doubtful; see the notes after them.", "values": {"net_doping_per_cm3": [1e+18, 1e+19, 1e+20, 1e+21], "seebeck_coefficient_microvolt_per_K": {"300 K": [-407, -216, -70, null], "600 K": [-497, -302, -127, null], "900 K": [-551, -354, -170, null]}, "seebeck_coefficient_with_scattering_by_density_of_states_microvolt_per_K": {"300 K": [-356, -172, -44, null], "600 K": [-447, -253, -88, null], "900 K": [-499, -302, -123, null]}, "seebeck_coefficient_by_axis_microvolt_per_K": {"best conducting": {"300 K": [-406, -215, -70, null], "600 K": [-497, -301, -126, null], "900 K": [-550, -353, -168, null]}, "second": {"300 K": [-407, -216, -71, null], "600 K": [-498, -303, -128, null], "900 K": [-553, -356, -172, null]}, "third": {"300 K": [-406, -216, -70, null], "600 K": [-497, -301, -127, null], "900 K": [-551, -354, -170, null]}}, "conductivity_over_relaxation_time_1e18_per_ohm_m_s": {"300 K": [0.054, 0.54, 5.1, null], "600 K": [0.052, 0.52, 5.0, null], "900 K": [0.05, 0.5, 4.8, null]}, "conductivity_over_relaxation_time_by_axis_1e18_per_ohm_m_s": {"best conducting": {"300 K": [0.059, 0.59, 5.6, null], "600 K": [0.057, 0.57, 5.4, null], "900 K": [0.054, 0.54, 5.2, null]}, "second": {"300 K": [0.054, 0.54, 5.1, null], "600 K": [0.052, 0.52, 5.0, null], "900 K": [0.05, 0.5, 4.9, null]}, "third": {"300 K": [0.049, 0.49, 4.6, null], "600 K": [0.047, 0.47, 4.5, null], "900 K": [0.045, 0.45, 4.4, null]}}, "fermi_level_above_the_conduction_band_bottom_eV": {"300 K": [-0.06, 0.01, 0.15, null], "600 K": [-0.17, -0.04, 0.13, null], "900 K": [-0.3, -0.12, 0.1, null]}, "conductivity_mass_in_electron_masses": {"300 K": [0.52, 0.52, 0.55, null], "600 K": [0.54, 0.54, 0.57, null], "900 K": [0.56, 0.57, 0.59, null]}, "seebeck_mass_in_electron_masses": {"300 K": [0.51, 0.51, 0.52, null], "600 K": [0.52, 0.52, 0.52, null], "900 K": [0.52, 0.52, 0.53, null]}, "highest_power_factor_over_relaxation_time_1e10_W_per_m_K2_s": {"300 K": 2.9, "600 K": 8.1, "900 K": 14}, "doping_at_that_power_factor_per_cm3": {"300 K": 3e+19, "600 K": 9e+19, "900 K": 2e+20}, "seebeck_coefficient_at_that_power_factor_microvolt_per_K": {"300 K": -130, "600 K": -135, "900 K": -138}, "gap_of_these_bands_eV": 3.74}, "structure": {"cell": {"a": 6.949, "b": 7.444, "c": 7.968, "alpha": 84.65, "beta": 75.13, "gamma": 72.69}, "sites": [["Hg", "2i", 0.1938, 0.2275, 0.0246], ["Hg", "2i", 0.2571, 0.6398, 0.255], ["H", "2i", 0.1737, 0.279, 0.5143], ["H", "2i", 0.189, 0.1088, 0.6444], ["H", "2i", 0.2051, 0.0384, 0.3721], ["H", "2i", 0.4246, 0.9646, 0.2493], ["P", "2i", 0.2244, 0.5351, 0.6875], ["P", "2i", 0.3306, 0.7965, 0.86], ["O", "2i", 0.0072, 0.4321, 0.2269], ["O", "2i", 0.1171, 0.1725, 0.555], ["O", "2i", 0.1622, 0.7646, 0.018], ["O", "2i", 0.2718, 0.4866, 0.4975], ["O", "2i", 0.2746, 0.7331, 0.694], ["O", "2i", 0.2783, 0.9738, 0.2605], ["O", "2i", 0.3109, 0.0068, 0.8211], ["O", "2i", 0.3613, 0.3874, 0.7841], ["O", "2i", 0.4526, 0.315, 0.1316]], "relaxed_in": "r²SCAN", "starting_structure": "a measured one from the Crystallography Open Database"}, "ground_state": {"method": "r²SCAN", "program": "dft", "energy_above_hull_meV_per_atom": 5, "magnetic_order": "none"}, "notes_on_the_results": {"notes": ["The bands are r²SCAN's, corrected by a fit to HSE06's own levels at 37 k-points. Near the edges the fit misses a point that is left out of it by about 2 meV, on average.", "The bands have a gap of 3.74 eV, against a gap of 2.56 eV in r²SCAN with spin–orbit coupling.", "Within 0.3 eV of their bottom, the conduction bands have minima at Γ (one valley).", "A null Seebeck coefficient at one doping is where the Fermi level would lie over 0.5 eV beyond the gap, which wasn't calculated."]}, "run_times": {"this_property": ["r²SCAN+SOC single point with band energies, 6 runs (34 atoms, 36 k-points): from 33 s (bands at 7 k-points) to 2.5 min (bands at 61 k-points) on 16 vCPUs (Intel Xeon), summing to 6.9 min.", "Gaussian-process model of a hybrid's correction to the bands, 3 runs: 1 to 2 s each on 4 vCPUs (AMD EPYC), summing to 4 s.", "HSE06+SOC single point with band energies, 5 runs (34 atoms, 12 k-points, bands at 6 k-points, light settings): 1.9 to 3.1 min each on 32 vCPUs (Intel Xeon), summing to 12 min.", "BoltzTraP2, band interpolation and Boltzmann transport (34 atoms, 12 bands, 121 irreducible k-points): 5 s on 4 vCPUs (AMD EPYC).", "BoltzTraP2, band interpolation and search for valleys (34 atoms, 12 bands, 121 irreducible k-points): 3 s on 4 vCPUs (AMD EPYC).", "Together these used 8.3 vCPU-hours."]}}